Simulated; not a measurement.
{"formula": "Li4Co3O7", "space_group": "P-1", "property": "magnetic ground state among collinear orders", "method": {"name": "r²SCAN+U (U = 2.3 eV on Co)", "program": "dft", "known_error": "On oxides and halides with a U in our tests, it told rightly whether a magnet has a net moment or is an antiferromagnet in 158 of 184, missed measured ordered moments by 0.3 μB on average, and gave an order to 10 of 11 that really have none. Its competing phases and elements may have used any of our builds. Put on one zero, their energies agreed within 0.13 meV per atom in nine of ten, but about one magnetic run in fifty ended in another state."}, "notes": ["The moments are spins alone, and a site's is that within a sphere whose radius is about 0.4 of its atom's shortest bond.", "A label such as Co3 counts that element's sites, in the structure's order.", "In our tests on oxides, the gap in r²SCAN with a U missed measured ones by 0.5 eV on average, and was about as often too wide as too narrow."], "caution": "Some of these results are doubtful; see the notes after them.", "structure": {"cell": {"a": 4.856, "b": 5.67, "c": 8.485, "alpha": 90.92, "beta": 95.73, "gamma": 106.51}, "sites": [["Li", "1a", 0, 0, 0], ["Li", "1c", 0, 0.5, 0], ["Li", "2i", 0.1422, 0.2915, 0.2848], ["Li", "2i", 0.2829, 0.5713, 0.5742], ["Li", "2i", 0.416, 0.8495, 0.8591], ["Co", "2i", 0.1426, 0.7853, 0.2848], ["Co", "2i", 0.2862, 0.0712, 0.5715], ["Co", "2i", 0.4345, 0.3594, 0.859], ["O", "2i", 0.0059, 0.7731, 0.4916], ["O", "2i", 0.1479, 0.51, 0.7863], ["O", "2i", 0.1519, 0.0604, 0.7794], ["O", "2i", 0.3013, 0.8119, 0.0885], ["O", "2i", 0.3162, 0.3426, 0.067], ["O", "2i", 0.4211, 0.0859, 0.3683], ["O", "2i", 0.4326, 0.6281, 0.3472]], "relaxed_in": "r²SCAN+U (U = 2.3 eV on Co)", "starting_structure": "a calculated one from the Alexandria database"}, "values": {"magnetic_order": "antiferromagnetic", "kind_of_order_is_decided_in_this_method": true, "net_moment_μB_per_formula_unit": 0.0, "site_moments_μB": {"Co3": [0.91, -0.91], "O4": [0.06, -0.06], "O5": [0.09, -0.09], "O7": [0.04, -0.04]}, "list_of_orders": [{"order": "the ground state's order (spins opposed in all of the Co3–Co3 pairs at 2.77 Å, none at 4.86 Å, none at 4.92 Å and all at 6.37 Å)", "energy_meV_per_magnetic_atom": -3.8}, {"order": "spins opposed in all of the Co3–Co3 pairs at 2.77 Å, none at 4.86 Å, none at 4.92 Å and none at 6.37 Å", "energy_meV_per_magnetic_atom": -3.7}, {"order": "spins opposed in all of the Co3–Co3 pairs at 2.77 Å, none at 4.86 Å, all at 4.92 Å and all at 6.37 Å", "energy_meV_per_magnetic_atom": -3.4}, {"order": "spins opposed in all of the Co3–Co3 pairs at 2.77 Å, none at 4.86 Å, all at 4.92 Å and none at 6.37 Å", "energy_meV_per_magnetic_atom": -3.3}, {"order": "parallel spins", "energy_meV_per_magnetic_atom": 0}]}, "ground_state": {"method": "r²SCAN+U", "program": "dft", "energy_above_hull_meV_per_atom": 7}, "notes_on_the_results": {"notes": ["By their coarse meshes of k-points, the list's energies can be several meV off.", "Spins are opposed in all of the Co3–Co3 pairs at 2.77 Å. The spins form alternating (012) layers, 3.3 Å apart.", "This is the lowest state found from 23 collinear starts. The list's distances and energies, per magnetic atom, are from rougher runs with fewer k-points, on the structure relaxed from parallel spins. With the full k-points, and relaxed only where that promised a gain, this state lies 3.8 meV per magnetic atom below parallel spins. Relaxing this order promised next to no gain, so its structure is the one to which the parallel start relaxed. The list leaves out further states, from −2.2 up. The atoms that count as magnetic here are 1/3 of the Co.", "The electrons with a U may settle in several states, and this is the lowest that a search found in this cell. A run that starts from free atoms' orbitals, with high parallel spins, ends instead in a metal with moments of 3.0 μB. That lies 217 meV per atom above the lowest state that a search of the orbitals finds, with both on a starting guess that a learned potential had relaxed and DFT hadn't."]}}